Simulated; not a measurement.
{"formula": "La4Co3Ga16", "space_group": "P4/mmm", "property": "orbital make-up of the electronic states", "method": {"name": "r²SCAN, with Löwdin's projections of the states", "program": "our DFT code", "known_error": "In our tests on 61 crystals, our DFT code and VASP agreed within 0.05 eV on a centre and 1 point on a share nine times in ten, but another choice of orbitals often changes a share by 10 to 60% of itself, and typically moves a centre by 0.1 eV, or by 0.3 for an early metal's d and 0.7 for a metal's p."}, "notes": ["Our DFT code projects the states on free atoms' orbitals, made orthogonal by Löwdin's method, and our own script averages over energy, so counts and shares are approximate.", "A shell's centre is the mean energy of the middle 80% of its filled states, over all its element's atoms, and its marks are the means around their 10% and 90% points. Its count includes its share of the bonds, so a formally empty shell has one too.", "Energies are from the Fermi level, and states are counted down to −12 eV, or −17 for La 5d, Ga 4s and Ga 4p. A shell may have gaps between its marks, so its centre is a mean and needn't be a level. Weight in a distant band can pull a mark far out, and the centre too.", "Densities of states are of both spins, and are converged to about 5%, except beside narrow peaks and in dips. Those at the Fermi level are averaged over about 0.1 eV, so beside a steep edge they take in its tail.", "The rest of the states lies in shells that aren't named, such as most elements' outer s, or in no orbital, as between the atoms. Most metals' empty p shells aren't projected on, so their neighbours' counts and shares take in part of that weight.", "The d shell of La is wide enough to take in part of the neighbours' states, so its weight in the filled states and at the Fermi level can be too high.", "The f shell of La is empty in the free atom, so its count is mixed in from other states, and its weight in the filled states and at the Fermi level depends much on the projection.", "The remaining notes are on the crystal's structure and ground state.", "r²SCAN puts the magnetic metals Cr, Fe and Co too low in energy beside many of their compounds, so one that has been made can seem unstable, most of all where that element is among its competing phases."], "values": {"filled_shells": {"La 5d": {"electrons_per_atom": 2.6, "centre_eV": -2.65, "lower_mark_eV": -6.7, "upper_mark_eV": -0.6}, "La 4f": {"electrons_per_atom": 0.2, "centre_eV": -1.54, "lower_mark_eV": -4.7, "upper_mark_eV": -0.3}, "Co 3d": {"electrons_per_atom": 8.0, "centre_eV": -1.49, "lower_mark_eV": -2.7, "upper_mark_eV": -0.6}, "Ga 4s": {"electrons_per_atom": 1.1, "centre_eV": -6.08, "lower_mark_eV": -9.2, "upper_mark_eV": -3.0}, "Ga 4p": {"electrons_per_atom": 2.0, "centre_eV": -3.14, "lower_mark_eV": -9.4, "upper_mark_eV": -0.7}}, "states_at_the_fermi_level_per_eV_per_atom": 0.19, "mean_states_per_eV_per_atom_in_ranges_from_the_fermi_level": {"−1.5 to 0 eV": 0.75, "−0.3 to 0 eV": 0.25, "0 to 0.3 eV": 0.21, "0 to 1.5 eV": 0.4}, "shares_at_the_fermi_level_percent": {"Ga 4p": 42, "Co 3d": 25, "La 5d": 15, "Ga 4s": 9, "La 4f": 5, "the rest": 3}, "states_at_the_fermi_level_per_eV_per_atom_of_its_element": {"La 5d": 0.17, "La 4f": 0.056, "Co 3d": 0.37, "Ga 4s": 0.025, "Ga 4p": 0.12}}, "structure": {"cell": {"a": 6.151, "c": 11.429}, "sites": [["La", "4i", 0, 0.5, 0.1979], ["Co", "1a", 0, 0, 0], ["Co", "2e", 0, 0.5, 0.5], ["Ga", "2g", 0, 0, 0.2228], ["Ga", "2h", 0.5, 0.5, 0.1837], ["Ga", "4j", 0.2815, 0.2815, 0], ["Ga", "8r", 0.247, 0.247, 0.3902]], "relaxed_in": "r²SCAN", "starting_structure": "a calculated one from the Alexandria database"}, "ground_state": {"method": "r²SCAN", "program": "our DFT code", "energy_above_hull_meV_per_atom": 68, "magnetic_order": "none"}, "notes_on_the_results": {"notes": ["Within 1.5 eV of the Fermi level the density of states, per eV and atom and averaged over about 0.1 eV, is highest (1.07) at −1.25 eV. It stays above half of that from −2.38 to −0.33 eV, which reaches beyond those 1.5 eV. Within 1.5 eV of the Fermi level it is lowest (0.19) at the Fermi level."]}, "run_times": {"this_property": ["Our DFT code, r²SCAN single point with density of states (23 atoms, 108 k-points, 726-point k-mesh for the density of states): 85 s on 16 vCPUs (Intel Xeon)."]}}